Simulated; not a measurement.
{"formula": "Sn6As5", "space_group": "C2/m", "property": "plasma frequency and Fermi velocity", "method": {"name": "r²SCAN+rVV10", "program": "The DFT code and BoltzTraP2 26.3.1", "known_error": "In our tests on 28 metals, its plasma frequencies missed the measured ones by 13% in the median and were mostly too high, most of all in the magnets Fe and FeSn, at 1.7 and 2.6 times the measured."}, "notes": ["BoltzTraP2 interpolated the bands from 12530 irreducible k-points. The sums over the Fermi surface are at 300 K, without spin–orbit coupling. The plasma frequency is Drude's, unscreened. All electrons are taken to have one mean free path λ, which isn't calculated. Correlations that make electrons heavier are left out."], "values": {"plasma_frequency_eV": 4.8, "rms_fermi_velocity_1e5_m_per_s": 7.91, "resistivity_times_mean_free_path_1e-16_ohm_m2": 18.6, "lowest_plasma_frequency_eV": 4.16, "highest_plasma_frequency_eV": 5.51, "resistivity_times_mean_free_path_along_best_axis_1e-16_ohm_m2": 15.7, "resistivity_times_mean_free_path_along_worst_axis_1e-16_ohm_m2": 22.9}, "structure": {"cell": {"a": 7.01, "b": 12.271, "c": 6.992, "beta": 109.63}, "sites": [["Sn", "4i", 0.2435, 0, 0.7473], ["Sn", "8j", 0.2458, 0.1707, 0.2476], ["As", "2a", 0, 0, 0], ["As", "4g", 0, 0.3274, 0], ["As", "4h", 0, 0.1646, 0.5]], "relaxed_in": "r²SCAN+rVV10", "starting_structure": "a calculated one from the Alexandria database"}, "ground_state": {"method": "r²SCAN+rVV10", "program": "dft", "energy_above_hull_meV_per_atom": 93, "magnetic_order": "none"}, "notes_on_the_results": {"notes": ["The plasma frequency is 5.51 eV at 5° from [10−1], 4.63 along b and 4.16 at 5° from [101], with a root mean square of 4.80. On their own k-mesh, these sums have 0.36 states per eV and atom at the Fermi level.", "The resistivity times λ is 15.7 × 10⁻¹⁶ Ω m² at 4° from [10−1], 18.5 along b and 22.9 at 4° from [101], with a harmonic mean of 18.6."]}, "run_times": {"this_property": ["r²SCAN+rVV10 single point with band energies, 18 runs (11 atoms, 192 k-points): from 15 s (bands at 320 k-points) to 3.3 min (bands at 1,582 k-points) on 16 vCPUs, summing to 25 min.", "BoltzTraP2, band interpolation and Boltzmann transport, 4 runs (11 atoms, 5 bands): from 5 s (88 irreducible k-points) to 13 s (1,567 irreducible k-points) on 4 vCPUs (AMD EPYC), summing to 30 s.", "BoltzTraP2, band interpolation and Boltzmann transport, 2 runs (11 atoms, 5 bands): 68 s (4,746 irreducible k-points) and 5.7 min (12,530 irreducible k-points) on 32 vCPUs (AMD EPYC).", "Together these used 10 vCPU-hours."]}}